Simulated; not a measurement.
{"formula": "Pa6NCl15", "space_group": "Im-3m", "property": "relaxed structure and formation energy", "method": {"name": "r²SCAN+rVV10", "program": "dft", "known_error": "On compounds of Pa to Cm in our tests, with or without rVV10, it missed over 50 measured formation enthalpies by 0.07 to 0.08 eV per atom and 147 volumes by 2.2% on average. Its competing phases and elements may have used any of our builds. Put on one zero, their energies agreed within 0.13 meV per atom in nine of ten, but about one magnetic run in fifty ended in another state."}, "notes": ["A learned potential took the relaxation's first steps, and DFT finished it. No distortion of lower symmetry was looked for, except any that an order of spins or orbitals brings, so the crystal may be unstable against one.", "The values with spin–orbit coupling rest on a further run, with no atom moved and the spins started along c. All the others leave it out. With Pa to Cm we haven't tested the coupling's effect on the formation energy against measurement, and it can differ much between functionals and between programs.", "The hull is built from a list of measured and predicted phases of these elements, in the same method. Most of those were relaxed by a learned potential and then loosely by DFT, which in a few left the potential's cell as it was.", "In our tests the cohesive energies of Th to Cm missed by up to 1 eV per atom.", "A label such as Cl1 counts that element's sites, in the structure's order.", "The formation energy is relative to tetragonal Pa, N₂ molecules and Cl₂ molecules.", "Our list of phases has no other structure of this formula, so none was compared.", "Few compounds of Pa have been made, so a missing competing phase is likelier than usual.", "A partly filled 5f shell has several states in r²SCAN, and a calculation can end in one that is up to 0.1 eV per atom above the lowest, with another gap and another ranking of the magnetic orders.", "The moments on protactinium are the spins alone, without the orbital moment, which opposes the spin and is usually as large or larger. The real moments on protactinium, and their order, may be quite different, or they may vanish.", "Protactinium has no stable isotope, so this crystal is radioactive.", "With spin–orbit coupling a gap in r²SCAN+rVV10 is usually too narrow, so it needn't be nearer the real one than the gap without.", "r²SCAN+rVV10 can choose the wrong magnetic order, or give one to a crystal that really has none."], "caution": "Some of these results are doubtful; see the notes after them.", "structure": {"cell": {"a": 10.496}, "sites": [["Pa", "12e", 0.2336, 0, 0], ["N", "2a", 0, 0, 0], ["Cl", "6b", 0, 0.5, 0.5], ["Cl", "24h", 0, 0.2567, 0.2567]], "relaxed_in": "r²SCAN+rVV10", "before_relaxation": {"source": "a calculated one from the Alexandria database", "space_group": "Im-3m", "cell": {"a": 10.664}, "sites": [["Pa", "12e", 0.2303, 0, 0], ["N", "2a", 0, 0, 0], ["Cl", "6b", 0, 0.5, 0.5], ["Cl", "24h", 0, 0.2525, 0.2525]]}}, "values": {"formation_energy_eV_per_atom": -2.055, "energy_above_hull_meV_per_atom": 106, "cohesive_energy_eV_per_atom": 5.04, "band_gap_eV": 0.43, "gap_is_direct": false, "least_direct_gap_eV": 0.54, "density_g_per_cm3": 5.55, "volume_Å3_per_atom": 26.28, "magnetic_order": "ferromagnetic", "kind_of_order_is_decided_in_this_method": false, "net_moment_μB_per_formula_unit": 4.0, "formation_energy_with_spin_orbit_eV_per_atom": -2.055, "band_gap_with_spin_orbit_eV": 0.32, "dimensions_of_bonding": 3, "is_polar": false, "nearest_neighbours_Å": {"Pa–N": 2.45, "Pa–Cl": 2.71}, "neighbours": {"Pa": "1 N at 2.45 Å, 5 Cl (4 at 2.71 and 1 at 2.80 Å) and 4 Pa at 3.47 Å [PaNCl₅ octahedron, angles 85 to 95°]", "N": "6 Pa at 2.45 Å", "Cl1": "2 Pa at 2.80 Å (180° apart)", "Cl2": "2 Pa at 2.71 Å (80° apart)"}, "lowest_mixture_of_other_formulas": [{"formula": "PaCl3", "space_group": "P6_3/m", "share_of_atoms": 0.909, "formation_energy_eV_per_atom": -2.192, "structure_is_by_analogy": true}, {"formula": "PaN", "space_group": "Fm-3m", "share_of_atoms": 0.091, "formation_energy_eV_per_atom": -1.849, "structure_is_from": "the Materials Project"}], "energy_above_that_mixture_meV_per_atom": 106}, "notes_on_the_results": {"notes": ["Through its 1 N and 5 Cl, Pa shares edges with 4 Pa, and corners with 2 Pa (Pa–N/Cl–Pa 180°).", "The magnetic order is undecided, since the lowest states are too close to rank with confidence.", "The band gap runs from the top of the valence bands at Γ in the minority spin to the bottom of the conduction bands at H in the other. The least direct gap within one spin lies at H. r²SCAN puts the filled 5f levels of protactinium too high and the empty ones too low, so the real gap may be much wider than r²SCAN's, as it was by 1.5 to 2 eV in our tests of three dioxides.", "Spin–orbit coupling changes the gap by at most a third, and on average narrows the direct gaps by under a third of the least one, so the bands are taken not to be inverted by it."]}, "run_times": {"relaxation_and_ground_state": ["The learned potential PET-MAD, first guess at the structure, which DFT may not use (22 atoms): 11 s on 4 vCPUs (AMD EPYC).", "r²SCAN+rVV10 single point, 3 runs (22 atoms): from 45 s (3×3×3 k-mesh, spin-polarised) to 74 s (4×4×4 k-mesh, light settings) on 4 vCPUs (Intel Xeon), summing to 3.0 min.", "r²SCAN+rVV10 single point, 19 runs (spin-polarised): from 14 s (22 atoms, 4×4×4 k-mesh, light settings) to 1.8 min (88 atoms, 16 k-points, light settings) on 16 vCPUs, summing to 12 min.", "r²SCAN+rVV10 relaxation, 3 runs (22 atoms, spin-polarised): from 31 s (4×4×4 k-mesh, 5 steps) to 55 s (6×6×6 k-mesh, 5 steps) on 16 vCPUs (Intel Xeon), summing to 2.3 min.", "r²SCAN+rVV10 single point, 4 runs (spin-polarised, light settings): from 52 s (22 atoms, 4×4×4 k-mesh) to 3.8 min (22 atoms, 32 k-points) on 16 vCPUs, summing to 6.9 min.", "r²SCAN+rVV10 single point with band energies, 3 runs (22 atoms, spin-polarised): from 16 s (3×3×3 k-mesh, bands at 9 k-points) to 61 s (6×6×6 k-mesh, bands at 20 k-points) on 16 vCPUs (Intel Xeon), summing to 2.1 min.", "r²SCAN+rVV10 single point with band energies, 2 runs (22 atoms, 6×6×6 k-mesh, spin-polarised): 74 s (bands at 10 k-points) and 1.9 min (bands at 20 k-points) on 16 vCPUs (Intel Xeon).", "r²SCAN+rVV10+SOC single point with band energies, 2 runs (22 atoms, 3×3×3 k-mesh): 61 s (with a search for the band edges over many further k-points) and 62 s (bands at 9 k-points) on 16 vCPUs (Intel Xeon).", "Together these used 7.8 vCPU-hours."]}}